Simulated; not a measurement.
{"formula": "CdUTiO6", "space_group": "P-31c", "property": "orbital make-up of the electronic states", "method": {"name": "r²SCAN, with Löwdin's projections of the states", "program": "our DFT code", "known_error": "In our tests on 61 crystals, our DFT code and VASP agreed within 0.05 eV on a centre and 1 point on a share nine times in ten, but another choice of orbitals often changes a share by 10 to 60% of itself, and typically moves a centre by 0.1 eV, or by 0.3 for an early metal's d and 0.7 for a metal's p."}, "notes": ["Our DFT code projects the states on free atoms' orbitals, made orthogonal by Löwdin's method, and our own script averages over energy, so counts and shares are approximate.", "A shell's centre is the mean energy of the middle 80% of its filled states, over all its element's atoms, and its marks are the means around their 10% and 90% points. Its count includes its share of the bonds, so a formally empty shell has one too.", "What a shell has below the lowest energy that is counted, as in the 2s bands of N, O and F, is left out, so its count can be short.", "In our tests against measurement (in arXiv:1505.05245 and arXiv:2007.11150), r²SCAN put the d states of Zn and Cd 1.6 to 3.2 eV too high.", "Energies are from the valence-band top, and states are counted down to −12 eV, or −17 for Cd 4d. A shell may have gaps between its marks, so its centre is a mean and needn't be a level. Weight in a distant band can pull a mark far out, and the centre too.", "In reality the 5f states of U are much changed by spin–orbit coupling and by correlation, which are left out, so their figures are only a rough guide.", "The shares of the highest filled and the lowest empty state are means over any states that are degenerate with them. Those within 0.3 eV can differ, since a flatter band nearby can outweigh that state.", "The rest of the states lies in shells that aren't named, such as most elements' outer s, or in no orbital, as between the atoms. Most metals' empty p shells aren't projected on, so their neighbours' counts and shares take in part of that weight.", "The d shell of U is wide enough to take in part of the neighbours' states, so its weight in the filled states can be too high.", "The remaining notes are on the crystal's structure and ground state.", "Where empty 5f levels set the gap, that in r²SCAN can be far narrower than a hybrid functional's, and we haven't tested it against measurement.", "With spin–orbit coupling a gap in r²SCAN is usually too narrow, so it needn't be nearer the real one than the gap without."], "structure": {"cell": {"a": 5.412, "c": 9.313}, "sites": [["Cd", "2b", 0, 0, 0], ["U", "2c", "1/3", "2/3", 0.25], ["Ti", "2d", "2/3", "1/3", 0.25], ["O", "12i", 0.0155, 0.3691, 0.6385]], "relaxed_in": "r²SCAN", "starting_structure": "a calculated one from the Alexandria database"}, "values": {"filled_shells": {"Cd 4d": {"electrons_per_atom": 9.9, "centre_eV": -6.31, "lower_mark_eV": -6.5, "upper_mark_eV": -5.0}, "U 6d": {"electrons_per_atom": 1.6, "centre_eV": -3.44, "lower_mark_eV": -4.8, "upper_mark_eV": -1.7}, "U 5f": {"electrons_per_atom": 2.5, "centre_eV": -1.83, "lower_mark_eV": -3.4, "upper_mark_eV": -0.7}, "Ti 3d": {"electrons_per_atom": 1.9, "centre_eV": -2.9, "lower_mark_eV": -4.3, "upper_mark_eV": -1.1}, "O 2p": {"electrons_per_atom": 4.7, "centre_eV": -2.24, "lower_mark_eV": -4.1, "upper_mark_eV": -0.6}}, "shares_within_0.3_eV_of_the_valence_band_top_percent": {"O 2p": 86, "U 5f": 5, "Ti 3d": 2, "Cd 4d": 2, "the rest": 5}, "shares_within_0.3_eV_of_the_conduction_band_bottom_percent": {"U 5f": 96, "O 2p": 3, "the rest": 1}, "shares_of_the_highest_filled_state_percent": {"O 2p": 81, "U 5f": 5, "Ti 3d": 3, "Cd 4d": 3, "the rest": 7}, "shares_of_the_lowest_empty_state_percent": {"U 5f": 99, "O 2p": 1, "the rest": 1}}, "ground_state": {"method": "r²SCAN", "program": "our DFT code", "energy_above_hull_meV_per_atom": 43, "magnetic_order": "none"}, "run_times": {"this_property": ["Our DFT code, r²SCAN single point with density of states (18 atoms, 108 k-points, 864-point k-mesh for the density of states): 21 s on 16 vCPUs (Intel Xeon)."]}}